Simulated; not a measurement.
{"formula": "Sc4PNS2", "space_group": "P2/m", "property": "optical response and colour of a metal", "method": {"name": "r²SCAN", "program": "dft", "known_error": "In our tests on 21 metals, its reflectance near 633 nm missed the measured one by 4 percentage points in the median, but by 19 to 28 in copper, TiN and AuAl₂, and in an earlier test by 38 in VN."}, "notes": ["The spectrum is that of independent particles, without local fields or spin–orbit coupling. The free electrons' damping isn't calculated, but taken as 0.1 eV. The transitions between bands are smeared by 0.1 eV, and their lifetimes, which would smooth peaks and dips, are left out.", "A reflectance is a flat surface's at normal incidence, and the colour is that of its mirror reflection in daylight. They and ε are means over polarisations. The film is free-standing and has that mean ε, and the sunlight is AM1.5G. The sphere is far smaller than the wavelength, and a value for a range is a mean over photon energy. The dip is the lowest clear local minimum from 390 to 750 nm, and its place is only rough.", "The lowest plasmon is taken as the first energy at which ε₁ rises through zero with an ε₂ under 2, or under 5 if that zero is sharp. The strongest peak of energy loss can lie far higher. Over 8 eV ε₁ often grazes zero, so the plasmon can be many eV wide, and another zero could have counted. Its energy hasn't been tested against measurement."], "structure": {"cell": {"a": 6.204, "b": 3.555, "c": 6.282, "beta": 108.99}, "sites": [["Sc", "2m", 0.2815, 0, 0.7857], ["Sc", "2n", 0.2676, 0.5, 0.2231], ["P", "1a", 0, 0, 0], ["N", "1e", 0.5, 0.5, 0], ["S", "1f", 0, 0.5, 0.5], ["S", "1g", 0.5, 0, 0.5]], "relaxed_in": "r²SCAN", "starting_structure": "a calculated one from the Alexandria database"}, "values": {"unscreened_plasma_energy_of_free_electrons_eV": 3.8, "least_unscreened_plasma_energy_over_polarisations_eV": 3.42, "polarisation_of_plasmon_and_onset": "in the direction in which the crystal conducts best", "lowest_plasmon_eV": 11.6, "interband_onset_eV": null, "reflectance_percent": {"450 nm": 27, "550 nm": 22, "633 nm": 20, "650 nm": 21}, "permittivity_at_633_nm": {"ε1": 2.7, "ε2": 4.1}, "dip_in_reflectance": {"wavelength_nm": 610, "reflectance_percent": 19}, "interband_ε2": {"0.5 eV": 34, "0.75 eV": 13, "1 eV": 8.6, "1.25 eV": 7.5, "1.5 eV": 5.3, "2 eV": 3.8, "3 eV": 5.9, "5 eV": 8.4}, "colour_CIELAB": {"L*": 54, "a*": -2, "b*": -8, "C*": 8}, "sunlight_absorbed_by_an_opaque_piece_percent": 59, "daylight_through_a_10_nm_film_percent": 64, "width_of_hyperbolic_range_eV": 0.0, "absorption_of_a_small_sphere_in_water_um2_per_um3": {"400 to 700 nm": 14, "700 to 1350 nm": 18}, "mean_interband_ε2_from_800_to_2500_nm": 12}, "ground_state": {"method": "r²SCAN", "program": "dft", "energy_above_hull_meV_per_atom": 107, "magnetic_order": "none"}, "notes_on_the_results": {"notes": ["The free electrons' plasma energy is 3.80 eV (4.0 at 7° from a, 3.9 along b and 3.4 nearly perpendicular to the ab plane). The plasmon is given for light polarised in the direction in which the crystal conducts best. That polarisation's ε₁ first rises through zero at 1.77 eV, but with an ε₂ of 3.5 that is too damped to count as a plasmon. With such a loss a zero counts only if its width is under a fifth of its energy, and this one's width is 0.54 eV. The lowest zero that is sharp, or has little loss, is the plasmon at 11.60 eV.", "Up to 8 eV, the mean ε₂ of the transitions between bands has a local peak of 8.7 at 4.8 eV. For light polarised in the direction in which the crystal conducts best, the ε₂ of the transitions between bands is already over 1 at 0.3 eV, the lowest energy that is looked at, so no onset is given. A clear window, in which it stays under 1 just above the plasmon, is looked for only where the plasmon lies under 5 eV.", "At 633 nm, by axis, ε is 2.2 + 2.9i along a, 2.2 + 3.2i along b and 3.7 + 6.2i perpendicular to the ab plane. Depending on the polarisation, the reflectance runs from 15 to 28%, a contrast of 13 points.", "Between 0.5 and 5 eV, a small sphere of it in water absorbs with its most prominent peak at 1.63 eV, where its cross-section for each volume is 27 μm² per μm³ and ε is −1.9 + 4.3i for the polarisation that absorbs most. By 5 eV that cross-section has risen further, to 40. The sphere's plasmon needs ε₁ near −3.5 and a small ε₂.", "From 6.76 eV to 7.52 eV, ε₁ is negative for one polarisation and positive for another, and that is the widest of several such stretches. But to count as hyperbolic it has to be larger in size than ε₂ in both, and no such range is 0.05 eV wide. Within that stretch it comes nearest at 7.33 eV, where ε is −0.66 + 6.2i perpendicular to the bc plane and 0.74 + 6.9i along c."]}, "run_times": {"this_property": ["r²SCAN single point with independent-particle optics (8 atoms, 420 k-points, 210-point k-mesh for the optics, 94 bands, k·p interpolation between the k-points): 1.9 min on 4 vCPUs (Intel Xeon)."]}}